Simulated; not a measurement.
{"formula": "Rb2KDyF6", "space_group": "P2_1/c", "property": "refractive index and optical absorption", "method": {"name": "r²SCAN by independent particles, moved to HSE06's gap, without excitons, local fields, phonons or spin–orbit coupling", "program": "our DFT code", "known_error": "We have no test with 4f electrons held in the core, and in our tests on 54 other crystals with direct gaps over 1.2 eV, it missed the refractive index measured below the gap by 3% on average."}, "notes": ["The 4f electrons of Dy are held in the core, so every transition from or to them is missing, and the real crystal can absorb light below these onsets.", "The onsets rest on HSE06's gap, which is too narrow in such halides, and leave out excitons, which lower a real edge and so take back part of that error. In our tests on five, that gap lay from 1.5 eV under the measured edge of absorption to 0.3 above it.", "The remaining notes are on the crystal's structure and ground state.", "Dy is calculated as trivalent, with its 4f electrons held in the core, so their moment and levels are left out. Its PAW file is pslibrary's, regenerated with an added f projector that was set by agreement with VASP.", "The gap in r²SCAN is usually too narrow, but the 4f levels that are left out, above all Pr's and Tb's, can really lie inside a wide gap, and make the real one narrower still."], "values": {"refractive_index_at_long_wavelengths": 1.42, "electronic_permittivity": 2.01, "refractive_index_at_589_nm": 1.42, "birefringence_at_long_wavelengths": 0.002, "birefringence_at_589_nm": 0.002, "abbe_number": 98, "onset_of_direct_absorption_at_1_per_μm_eV": 8.69, "onset_above_band_gap_eV": 0.08, "onset_of_direct_absorption_at_10_per_μm_eV": 9.54, "direct_absorption_at_589_nm_per_μm": 0, "efficiency_of_an_ideal_solar_cell_0.5_μm_thick_by_direct_absorption_percent": 0.0}, "structure": {"cell": {"a": 6.469, "b": 6.644, "c": 11.204, "beta": 124.92}, "sites": [["Rb", "4e", 0.2349, 0.0459, 0.7484], ["K", "2a", 0, 0, 0], ["Dy", "2d", 0.5, 0, 0.5], ["F", "4e", 0.1887, 0.1859, 0.4582], ["F", "4e", 0.2641, 0.7346, 0.4457], ["F", "4e", 0.3642, 0.0373, 0.2736]], "relaxed_in": "r²SCAN", "starting_structure": "a calculated one from the Alexandria database"}, "ground_state": {"method": "r²SCAN", "program": "our DFT code", "energy_above_hull_meV_per_atom": 0, "magnetic_order_without_4f_moments": "none"}, "notes_on_the_results": {"notes": ["Every transition is moved up by 1.30 eV, which makes the least direct gap 8.65 eV, as in HSE06. The band gap in HSE06 is 8.61 eV, and without phonons nothing is absorbed between the two.", "The transition across r²SCAN's least direct gap, at Γ, is forbidden or nearly so: its Kane energy 2|p|²/m is under 0.01 eV. The first transition at that point whose mean Kane energy is 1 eV or more lies 0.05 eV higher.", "The polarisations' onsets lie close together: their spread, from where one reaches 1 per μm to where all do, is 0.02 eV.", "Up to 16 eV, the mean ε₂, smoothed by 0.1 eV, has peaks of 3.4 at 11.2 eV and 2.3 at 15.4 eV."]}, "run_times": {"this_property": ["Our DFT code, HSE06 single point with band energies (20 atoms, 18 k-points, bands at 7 k-points): 4.4 min on 16 vCPUs (Intel Xeon).", "Our DFT code, r²SCAN single point with independent-particle optics (20 atoms, 48 k-points, 24-point k-mesh for the optics, 178 bands, k·p interpolation between the k-points): 2.3 min on 4 vCPUs (Intel Xeon).", "Our DFT code, r²SCAN single point with independent-particle optics (20 atoms, 48 k-points, 1 k-point for the optics, 65 empty bands): 60 s on 4 vCPUs (Intel Xeon).", "Together these used 83 vCPU-minutes."]}}